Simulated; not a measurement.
{"formula": "Ca3CrTa3N8", "space_group": "R-3m", "property": "altermagnetism and spin splitting", "method": {"name": "r²SCAN", "program": "dft", "known_error": "Its classing of a given order agreed with a second analysis for all 137 antiferromagnets in our tests, so it is as sure as the calculated order and structure."}, "notes": ["These values belong to the calculated collinear order, which may well not be the real one, and another order would have others.", "The values leave out spin–orbit coupling.", "The remaining notes are on the crystal's structure and ground state.", "r²SCAN can choose the wrong magnetic order, or give one to a crystal that really has none."], "caution": "The crystal's structure or ground state is in some doubt; see the notes after the results.", "structure": {"cell": {"a": 6.228, "c": 16.656}, "sites": [["Ca", "9d", 0.5, 0, 0.5], ["Cr", "3a", 0, 0, 0], ["Ta", "9e", 0.5, 0, 0], ["N", "6c", 0, 0, 0.2622], ["N", "18h", 0.165, 0.835, 0.6013]], "relaxed_in": "r²SCAN", "starting_structure": "a calculated one from the Alexandria database"}, "values": {"is_altermagnet": false, "largest_spin_moment_within_a_sphere_μB": 2.37}, "ground_state": {"method": "r²SCAN", "program": "dft", "energy_above_hull_meV_per_atom": 55, "magnetic_order": "antiferromagnetic"}, "notes_on_the_results": {"notes": ["In the calculated order, spins are opposed in 2/3 of the Cr–Cr pairs at 6.23 Å and in 2/3 at 6.61 Å. The real crystal's pattern can be another.", "It isn't an altermagnet, since a translation takes one spin's atoms to the other's, which makes the two spins' bands the same at every k-point. None of the orders that were searched is one.", "The remaining notes are on the crystal's structure and ground state.", "Calculated moments can open a gap as narrow as this crystal's in one that is really a metal, as r²SCAN's do in TaSe₂, though a real gap may also be wider."]}}